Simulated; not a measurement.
{"formula": "LuNpPO", "space_group": "Pmc2_1", "property": "Bader charges", "method": {"name": "r²SCAN, with Bader's analysis of the density", "program": "our DFT code", "known_error": "In our tests on over 100 crystals, our DFT code's and VASP's mean charges of an element differed by 0.01 e in the median, and by about 0.3 e at most, in perchlorates, where our DFT code's match a calculation with all the electrons."}, "notes": ["A Bader charge is not an oxidation state: in a salt it's usually smaller, and in an alloy it also counts how the atoms share the space.", "Our own script averages the atoms' charges, and gives any maximum of the density on a bond between two like atoms of a non-metal or metalloid to those atoms.", "Electrons between the atoms, as in an electride, count as an atom's unless the density has a maximum there.", "The values leave out spin–orbit coupling.", "The remaining notes are on the crystal's structure and ground state.", "A partly filled 5f shell has several states in r²SCAN, and a calculation can end in one that is up to 0.1 eV per atom above the lowest, with another gap and another ranking of the magnetic orders. In our tests, r²SCAN's volumes for metals with moments on uranium, plutonium or americium ran from 6% too small to 15% too large.", "The ground state's moments on neptunium are the spins alone, without the orbital moments that spin–orbit coupling brings. The real moments on neptunium, and their order, may be quite different, and in many such metals they vanish.", "DFT can miss strong correlation in the 5f bands of neptunium, so the real states at the Fermi level may be quite different.", "r²SCAN can give a metal moments that are too large, or that the real one lacks, and can choose the wrong order."], "structure": {"cell": {"a": 4.155, "b": 7.466, "c": 5.833}, "sites": [["Lu", "2a", 0, 0.1195, 0], ["Np", "2b", 0.5, 0.2934, 0.4423], ["P", "2b", 0.5, 0.3337, 0.9372], ["O", "2a", 0, 0.1573, 0.3694]], "relaxed_in": "r²SCAN", "starting_structure": "a calculated one from the Open Quantum Materials Database"}, "values": {"mean_charges_e": {"Lu": 1.7, "Np": 1.57, "P": -1.8, "O": -1.47}, "mean_basin_volumes_Å3": {"Lu": 16.7, "Np": 25.3, "P": 33.8, "O": 14.6}}, "ground_state": {"method": "r²SCAN", "program": "our DFT code", "energy_above_hull_meV_per_atom": 318, "magnetic_order": "antiferromagnetic"}, "notes_on_the_results": {"notes": ["The remaining notes are on the crystal's structure and ground state.", "Spin–orbit coupling takes the ground state's density of states at the Fermi level from 0.26 to 0.19 per eV per atom."]}, "run_times": {"this_property": ["Our DFT code, r²SCAN single point with Bader charges (16 atoms, 336 k-points, spin-polarised): 4.2 min on 16 vCPUs (Intel Xeon)."]}}